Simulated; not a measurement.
{"formula": "BaPb4Zr2Ti3O15", "space_group": "Pm", "property": "orbital make-up of the electronic states", "method": {"name": "r²SCAN, with Löwdin's projections of the states", "program": "our DFT code", "known_error": "In our tests on 61 crystals, our DFT code and VASP agreed within 0.05 eV on a centre and 1 point on a share nine times in ten, but another choice of orbitals often changes a share by 10 to 60% of itself, and typically moves a centre by 0.1 eV, or by 0.3 for an early metal's d and 0.7 for a metal's p."}, "notes": ["Our DFT code projects the states on free atoms' orbitals, made orthogonal by Löwdin's method, and our own script averages over energy, so counts and shares are approximate.", "A shell's centre is the mean energy of the middle 80% of its filled states, over all its element's atoms, and its marks are the means around their 10% and 90% points. Its count includes its share of the bonds, so a formally empty shell has one too.", "What a shell has below the lowest energy that is counted, as in the 2s bands of N, O and F, is left out, so its count can be short.", "Energies are from the valence-band top, and states are counted down to −12 eV, or −17 for Ba 5p and Pb 6s. A shell may have gaps between its marks, so its centre is a mean and needn't be a level. Weight in a distant band can pull a mark far out, and the centre too.", "The shares of the highest filled and the lowest empty state are means over any states that are degenerate with them. Those within 0.3 eV can differ, since a flatter band nearby can outweigh that state.", "The rest of the states lies in shells that aren't named, such as most elements' outer s, or in no orbital, as between the atoms. Most metals' empty p shells aren't projected on, so their neighbours' counts and shares take in part of that weight.", "The empty d shell of Ba is projected on for the shares, and not for the counts.", "The d shell of Ba is wide enough to take in part of the neighbours' states, so its weight in the filled states can be too high.", "These states are calculated without spin–orbit coupling, which would split Ba 5p and Pb 6p.", "The remaining notes are on the crystal's structure and ground state.", "The gap in r²SCAN is typically 20 to 30% too narrow, by our tests."], "structure": {"cell": {"a": 4.273, "b": 4.025, "c": 19.92, "beta": 90.25}, "sites": [["Ba", "1a", -0.0087, 0, -0.0001], ["Pb", "1a", 0.0627, 0, 0.5777], ["Pb", "1a", 0.0626, 0, 0.7863], ["Pb", "1a", 0.0656, 0, 0.3858], ["Pb", "1a", 0.0748, 0, 0.1944], ["Zr", "1b", 0.4893, 0.5, 0.8946], ["Zr", "1b", 0.499, 0.5, 0.6852], ["Ti", "1b", 0.5131, 0.5, 0.4843], ["Ti", "1b", 0.5179, 0.5, 0.2918], ["Ti", "1b", 0.5175, 0.5, 0.0984], ["O", "1a", 0.4109, 0, 0.6876], ["O", "1a", 0.4251, 0, 0.8957], ["O", "1a", 0.4278, 0, 0.4862], ["O", "1a", 0.434, 0, 0.2939], ["O", "1a", 0.4479, 0, 0.1015], ["O", "1b", 0.4173, 0.5, 0.5805], ["O", "1b", 0.4188, 0.5, 0.3892], ["O", "1b", 0.4224, 0.5, 0.1973], ["O", "1b", 0.4232, 0.5, 0.7904], ["O", "1b", 0.461, 0.5, 0.0036], ["O", "1b", 0.9227, 0.5, 0.4864], ["O", "1b", 0.9267, 0.5, 0.2936], ["O", "1b", 0.932, 0.5, 0.0993], ["O", "1b", 0.9574, 0.5, 0.9004], ["O", "1b", 0.9589, 0.5, 0.689]], "relaxed_in": "r²SCAN", "starting_structure": "a calculated one from the Materials Project"}, "values": {"filled_shells": {"Ba 5p": {"electrons_per_atom": 5.9, "centre_eV": -10.63, "lower_mark_eV": -10.8, "upper_mark_eV": -9.3}, "Pb 6s": {"electrons_per_atom": 1.8, "centre_eV": -5.51, "lower_mark_eV": -7.3, "upper_mark_eV": -0.7}, "Pb 6p": {"electrons_per_atom": 0.9, "centre_eV": -3.16, "lower_mark_eV": -4.5, "upper_mark_eV": -1.1}, "Zr 4d": {"electrons_per_atom": 1.8, "centre_eV": -3.31, "lower_mark_eV": -5.3, "upper_mark_eV": -1.6}, "Ti 3d": {"electrons_per_atom": 2.0, "centre_eV": -3.25, "lower_mark_eV": -4.8, "upper_mark_eV": -1.7}, "O 2p": {"electrons_per_atom": 4.9, "centre_eV": -2.39, "lower_mark_eV": -4.3, "upper_mark_eV": -0.9}}, "shares_within_0.3_eV_of_the_valence_band_top_percent": {"O 2p": 68, "Pb 6s": 23, "Pb 6p": 6, "Ti 3d": 2, "the rest": 2}, "shares_within_0.3_eV_of_the_conduction_band_bottom_percent": {"Ti 3d": 89, "O 2p": 5, "Zr 4d": 2, "Pb 6p": 2, "the rest": 1}, "shares_of_the_highest_filled_state_percent": {"O 2p": 69, "Pb 6s": 25, "Pb 6p": 5, "Ti 3d": 1, "the rest": 1}, "shares_of_the_lowest_empty_state_percent": {"Ti 3d": 90, "Zr 4d": 5, "O 2p": 3}}, "ground_state": {"method": "r²SCAN", "program": "our DFT code", "energy_above_hull_meV_per_atom": 26, "magnetic_order": "none"}, "notes_on_the_results": {"notes": ["The highest energy at which Ba 5p holds most of the states is −10.42 eV, and the next band begins 2.75 eV above that."]}, "run_times": {"this_property": ["Our DFT code, r²SCAN single point with density of states, 2 runs (25 atoms, 108 k-points, 546-point k-mesh for the density of states): 4.3 to 5.8 min each on 16 vCPUs (Intel Xeon).", "Of these, the runs added for the analysis of the shells (methods run: r²SCAN) used 69 vCPU-minutes.", "Of these, the runs added for the analysis of the band edges (methods run: r²SCAN) used 94 vCPU-minutes.", "A calculation may also rest on runs that weren't added for it."]}}